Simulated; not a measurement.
{"formula": "Rb2PdCrS4", "space_group": "Fddd", "property": "Bader charges", "method": {"name": "r²SCAN+rVV10, with Bader's analysis of the density", "program": "our DFT code", "known_error": "In our tests on over 100 crystals, our DFT code's and VASP's mean charges of an element differed by 0.01 e in the median, and by about 0.3 e at most, in perchlorates, where our DFT code's match a calculation with all the electrons."}, "notes": ["A Bader charge is not an oxidation state: in a salt it's usually smaller, and in an alloy it also counts how the atoms share the space.", "Our own script averages the atoms' charges, and gives any maximum of the density on a bond between two like atoms of a non-metal or metalloid to those atoms."], "caution": "The crystal's structure or ground state is in some doubt; see the notes after the results.", "values": {"mean_charges_e": {"Rb": 0.82, "Pd": 0.18, "Cr": 1.29, "S": -0.78}, "mean_basin_volumes_Å3": {"Rb": 26.8, "Pd": 20.3, "Cr": 9.7, "S": 30.5}}, "structure": {"origin_choice": 2, "cell": {"a": 5.445, "b": 13.255, "c": 22.777}, "sites": [["Rb", "16g", 0.125, 0.125, 0.4443], ["Pd", "8a", 0.125, 0.125, 0.125], ["Cr", "8b", 0.125, 0.125, 0.625], ["S", "32h", 0.0891, 0.2796, 0.9301]], "relaxed_in": "r²SCAN+rVV10", "starting_structure": "a calculated one from the Alexandria database"}, "ground_state": {"method": "r²SCAN+rVV10", "program": "our DFT code", "energy_above_hull_meV_per_atom": 115, "magnetic_order": "none"}, "notes_on_the_results": {"notes": ["The remaining notes are on the crystal's structure and ground state.", "In r²SCAN+rVV10, a gap as narrow as this crystal's is often half the real one, or less."]}, "run_times": {"this_property": ["Our DFT code, r²SCAN+rVV10 single point with Bader charges (16 atoms, 160 k-points): 25 s on 16 vCPUs (Intel Xeon)."]}}